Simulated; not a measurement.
{"formula": "Cu2Ge2AsP3", "space_group": "C2", "property": "plasma frequency and Fermi velocity", "method": {"name": "r²SCAN", "program": "The DFT code and BoltzTraP2 26.3.1", "known_error": "In our tests on 28 metals, its plasma frequencies missed the measured ones by 13% in the median and were mostly too high, most of all in the magnets Fe and FeSn, at 1.7 and 2.6 times the measured."}, "notes": ["BoltzTraP2 interpolated the bands from 1036 irreducible k-points. The sums over the Fermi surface are at 300 K, without spin–orbit coupling. The plasma frequency is Drude's, unscreened. All electrons are taken to have one mean free path λ, which isn't calculated. Correlations that make electrons heavier are left out."], "structure": {"cell": {"a": 11.903, "b": 5.291, "c": 5.463, "beta": 116.83}, "sites": [["Cu", "4c", 0.1325, 0, 0.8706], ["Ge", "4c", 0.1259, 0.4825, 0.3815], ["As", "2a", 0, 0.763, 0], ["P", "2b", 0, 0.2184, 0.5], ["P", "4c", 0.2497, 0.2359, 0.2406]], "relaxed_in": "r²SCAN", "starting_structure": "a calculated one from the Open Quantum Materials Database"}, "values": {"plasma_frequency_eV": 4.13, "rms_fermi_velocity_1e5_m_per_s": 5.0, "resistivity_times_mean_free_path_1e-16_ohm_m2": 16.2, "lowest_plasma_frequency_eV": 4.04, "highest_plasma_frequency_eV": 4.23, "resistivity_times_mean_free_path_along_best_axis_1e-16_ohm_m2": 15.8, "resistivity_times_mean_free_path_along_worst_axis_1e-16_ohm_m2": 16.5}, "ground_state": {"method": "r²SCAN", "program": "dft", "energy_above_hull_meV_per_atom": 57, "magnetic_order": "none"}, "notes_on_the_results": {"notes": ["The plasma frequency is 4.23 eV at 6° from the normal to the bc plane, 4.12 at 6° from c and 4.04 along b, with a root mean square of 4.13. On their own k-mesh, these sums have 0.50 states per eV and atom at the Fermi level.", "The resistivity times λ is 15.8 × 10⁻¹⁶ Ω m² at 11° from a, 16.2 at 11° from the normal to the ab plane and 16.5 along b, with a harmonic mean of 16.2."]}, "run_times": {"this_property": ["r²SCAN single point with band energies, 5 runs (8 atoms, 288 k-points): from 15 s (bands at 157 k-points) to 31 s (bands at 1,036 k-points) on 16 vCPUs (AMD EPYC), summing to 1.7 min.", "BoltzTraP2, band interpolation and Boltzmann transport, 3 runs (8 atoms, 4 bands): from 5 s (440 irreducible k-points) to 8 s (1,036 irreducible k-points) on 4 vCPUs (AMD EPYC), summing to 19 s.", "Together these used 29 vCPU-minutes."]}}